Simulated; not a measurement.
{"formula": "Y3Zn9Sn2", "space_group": "Immm", "property": "optical response and colour of a metal", "method": {"name": "r²SCAN", "program": "dft", "known_error": "In our tests on 21 metals, its reflectance near 633 nm missed the measured one by 4 percentage points in the median, but by 19 to 28 in copper, TiN and AuAl₂, and in an earlier test by 38 in VN."}, "notes": ["The spectrum is that of independent particles, without local fields or spin–orbit coupling. The free electrons' damping isn't calculated, but taken as 0.1 eV. The transitions between bands are smeared by 0.1 eV, and their lifetimes, which would smooth peaks and dips, are left out.", "A reflectance is a flat surface's at normal incidence, and the colour is that of its mirror reflection in daylight. They and ε are means over polarisations. The film is free-standing and has that mean ε, and the sunlight is AM1.5G. The sphere is far smaller than the wavelength, and a value for a range is a mean over photon energy.", "The lowest plasmon is taken as the first energy at which ε₁ rises through zero with an ε₂ under 2, or under 5 if that zero is sharp. The strongest peak of energy loss can lie far higher. Over 8 eV ε₁ often grazes zero, so the plasmon can be many eV wide, and another zero could have counted. Its energy hasn't been tested against measurement."], "structure": {"cell": {"a": 4.212, "b": 9.954, "c": 12.646}, "sites": [["Y", "2a", 0, 0, 0], ["Y", "4i", 0, 0, 0.307], ["Zn", "2d", 0.5, 0, 0.5], ["Zn", "8l", 0, 0.2665, 0.1582], ["Zn", "8l", 0, 0.3784, 0.3377], ["Sn", "4h", 0, 0.2091, 0.5]], "relaxed_in": "r²SCAN", "starting_structure": "a calculated one from the Alexandria database"}, "values": {"unscreened_plasma_energy_of_free_electrons_eV": 4.02, "least_unscreened_plasma_energy_over_polarisations_eV": 3.43, "polarisation_of_plasmon_and_onset": "along a", "lowest_plasmon_eV": 13.45, "interband_onset_eV": null, "reflectance_percent": {"450 nm": 56, "550 nm": 55, "633 nm": 57, "650 nm": 59}, "permittivity_at_633_nm": {"ε1": -3.3, "ε2": 21}, "interband_ε2": {"0.5 eV": 62, "0.75 eV": 47, "1 eV": 48, "1.25 eV": 35, "1.5 eV": 28, "2 eV": 20, "3 eV": 17, "5 eV": 7.8}, "plasmonic_quality_−ε1/ε2_at_633_nm": 0.15, "colour_CIELAB": {"L*": 79, "a*": 2, "b*": 0, "C*": 2}, "sunlight_absorbed_by_an_opaque_piece_percent": 38, "daylight_through_a_10_nm_film_percent": 22, "width_of_hyperbolic_range_eV": 0.0, "absorption_of_a_small_sphere_in_water_um2_per_um3": {"400 to 700 nm": 14, "700 to 1350 nm": 4.4}, "mean_interband_ε2_from_800_to_2500_nm": 42}, "ground_state": {"method": "r²SCAN", "program": "dft", "energy_above_hull_meV_per_atom": 78, "magnetic_order": "none"}, "notes_on_the_results": {"notes": ["The free electrons' plasma energy is 4.02 eV (4.8 along a, 3.7 along b and 3.4 along c). The plasmon is given for light polarised along a, where the crystal conducts best. That polarisation's ε₁ first rises through zero at 1.23 eV, but with an ε₂ of 28 that is too damped to count as a plasmon. The lowest zero that is sharp, or has little loss, is the plasmon at 13.45 eV.", "For light polarised along a, the ε₂ of the transitions between bands is already over 1 at 0.3 eV, the lowest energy that is looked at, so no onset is given. A clear window, in which it stays under 1 just above the plasmon, is looked for only where the plasmon lies under 5 eV.", "At 633 nm, depending on the polarisation, it reflects 54% along a, 56% along b and 61% along c, a contrast of 7 points.", "The absorption of a small sphere of it in water has no strong, clear peak between 0.5 and 5 eV, but rises to 64 μm² per μm³ by 5 eV. The sphere's plasmon needs ε₁ near −3.5 and a small ε₂.", "From 0.64 eV to 1.40 eV, ε₁ is negative for one polarisation and positive for another, and that is the widest of several such stretches. But to count as hyperbolic it has to be larger in size than ε₂ in both, and no such range is 0.05 eV wide. Within that stretch it comes nearest at 0.76 eV, where ε is −16 + 36i along a, 6.7 + 74i along b and 20 + 47i along c."]}, "run_times": {"this_property": ["r²SCAN single point with independent-particle optics (14 atoms, 288 k-points, 144-point k-mesh for the optics, 178 bands, k·p interpolation between the k-points): 42 s on 16 vCPUs (AMD EPYC)."]}}